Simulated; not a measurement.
{"fragment": "CH3CH(CH3)OH", "formula": "C3H8O", "covered_by": "F*, 10 in the cell, or 9.9 a nm²", "face": "Rh(111)", "about": "Part of a network of reactions for the thermal atomic layer deposition of Rh on itself. The slab was cut from the crystal at rev-vdW-DF2's lattice (a = 3.811 Å), and is 6.6 Å thick, with its lowest 50% of atoms held. In rev-vdW-DF2's tests of this slab with Cl, CO and an adatom, a finer k-mesh than the energies' moved an energy of adsorption by up to 0.01 eV (0.6%), a wider cell (where the site was the same) by 0.04 eV (2.1%), and more held layers by 0.06 eV (3.0%), where the percentages are of those energies' mean size. The clean slab has no moment in rev-vdW-DF2, but r²SCAN+rVV10 has a magnetic state that is 3 meV an atom lower, which isn't used.", "method": "Plane-wave PAW DFT in our DFT code. rev-vdW-DF2 made the structures and vibrations, from starts that learned potentials proposed, and r²SCAN+rVV10, optB88-vdW and RPBE are single points on those structures. optB88-vdW is close kin to rev-vdW-DF2, so their agreement shows little. RPBE has no dispersion, so it binds large fragments too weakly, to the slab and to each other. A star marks what is adsorbed. Energies are electronic, with no zero-point energy unless they say so. PET-MAD ran with D3 dispersion. The slab is Rh64, with its lowest 32 atoms held, in a cell of 1.01 nm² by 25 Å, with a dipole correction. Its k-mesh is 2×2 shifted for structures and 3×3 shifted for energies, which are extrapolated from a Gaussian smearing of 0.2 eV. Each energy had a search for lower electronic states. rev-vdW-DF2's also tested for a magnet, and the other methods have spin only where it found one. In a bond or a structure the slab's atoms are marked (s) and the layer's (l), and z is from the slab's highest atom under the layer alone. Atoms count as bonded within 1.22 times the sum of their covalent radii plus 0.1 Å, and hollows of different stacking aren't told apart. Wavenumbers are with the slab held still, so by the reduced mass the stretch of a bond to one of its atoms is too low, by up to about half where that atom is much the lighter. The layer is held still too, so the stretch of a heavy atom's bond to one of its light atoms can be several times too low. The layer's copies are spectators, and whatever the equation names is added to them. Every structure has that same count, which stay whole on the slab but are arranged anew, and its energy is taken against the layer alone, as its own search arranged it, which needn't be the lowest way. What is added can squeeze the spectators into the rest of a small cell, which can cost more than on a wide face at this coverage. Only a metal atom that is added, bare or in a complex, may bond to spectators, and not if one of its ligands is their like. Any other bond to one counts as another species, and so as another step. Whether such a layer would form, or last at a process's temperature, isn't tested here.", "the_layer_alone_in_rev-vdW-DF2": {"copies_by_their_bonds": {"F to 2 Rh": 4, "F to 1 Rh": 3, "F to 3 Rh": 3}}, "known_errors": ["Against 9 binding energies of H, O and small molecules on Ru, Rh and Ir, derived from measurements, the mean absolute error was 0.33 eV (29% of the mean size) in rev-vdW-DF2, 0.49 (43%) in r²SCAN+rVV10, 0.33 (29%) in optB88-vdW and 0.29 (25%) in RPBE. In rev-vdW-DF2, all of them were too strong. RPBE's error is mostly that of NH₃ and two alkanes, which it binds too weakly or not at all. In rev-vdW-DF2, 7 differences between them of over 0.2 eV (0.61 on average) were 25% off, and 100% had the right sign. So rev-vdW-DF2 missed our pass mark (0.2 eV and 25%, with differences under 50% off and 85% right in sign). Trends between faces are barely tested. No measured case had a halogen, a precursor or a large ligand, or was on Mo or a compound.", "That check is of clean faces. Among spectators only two values were checked, water's binding among O on Ru and CO's barrier to burning among O on Rh (with 0.44 of a layer, against the measured 0.5), and the mean absolute error was 0.18 eV (20% of the mean size) in rev-vdW-DF2, 0.33 (37%) in r²SCAN+rVV10, 0.18 (21%) in optB88-vdW and 0.27 (30%) in RPBE. These are too few for a pass.", "A lower arrangement may exist. A fragment that is no step's reactant has seldom had such a start.", "Of 161 random states and tops on covered faces, a search twice as long from another seed found one lower by over 0.1 eV for 29 (18%), by 1.12 eV at most, and only a higher one for 25. It found one for 1 of the 2 that had none.", "In 14 random cases with no spin in the narrower cells, VASP's r²SCAN+rVV10 gave the saddles' heights over their two ends within 0.008 eV of this program's on average (1.0% of their mean size), and 0.04 eV at worst."], "search": "The learned potential PET-MAD relaxed 72 starts, and then 32 changes to the lowest. Another learned potential relaxed the lowest again. DFT relaxed 5 of the proposed structures.", "reaction": "CH3CH(CH3)OH(g) → CH3CH(CH3)OH*", "its_energy_eV": {"covered": {"rev-vdW-DF2": -1.6, "r²SCAN+rVV10": -1.87, "optB88-vdW": -1.71, "RPBE": -0.23, "range": "1.64 eV, 121% of their mean size (0.27 eV without RPBE)", "signs": "agree"}, "clean": {"rev-vdW-DF2": -0.83, "r²SCAN+rVV10": -1.03, "optB88-vdW": -0.9, "RPBE": 0.06}}, "rise_from_the_clean_face_eV": {"rev-vdW-DF2": -0.78, "r²SCAN+rVV10": -0.84, "optB88-vdW": -0.81, "RPBE": -0.29, "range": "0.55 eV, 81% of their mean size (0.06 eV without RPBE)", "signs": "agree"}, "in_rev-vdW-DF2": {"bonded": "H to 1 Rh; O to 1 Rh", "bonded_on_the_clean_face": "O to 1 Rh", "bonds_to_the_slab_Å": {"H8–Rh(s)": [2.01], "O11–Rh(s)": [2.08]}, "own_bonds_Å": {"C1–C5": 1.52, "C5–C7": 1.51, "C5–O11": 1.48}, "bader_charge_e": 0.35, "bader_charges_e": {"C1": 0.02, "C5": 0.42, "C7": 0.01, "O11": -1.03}, "work_function_eV": {"the_layer_alone": 7.8, "with_it": 6.5}, "wavenumbers_cm-1": "54 107 146 172 196 242 254 357 381 461 526 749 781 857 895 920 1037 1112 1139 1276 1297 1334 1354 1366 1387 1410 1435 1446 2594 2804 2952 2989 3013 3028 3035 3079", "to_the_nearest_spectators_Å": ["H12–F(l) 1.51", "H6–F(l) 2.19", "H9–F(l) 2.19"], "structure_Å": "C1 0.00 0.00 4.41; H2 -0.03 -0.67 5.29; H3 0.68 0.83 4.64; H4 -1.01 0.39 4.24; C5 0.49 -0.78 3.21; H6 1.51 -1.15 3.36; C7 -0.43 -1.94 2.86; H8 -0.07 -2.42 1.91; H9 -1.49 -1.65 2.78; H10 -0.32 -2.76 3.58; O11 0.61 0.18 2.09; H12 0.05 1.02 2.24; Rh(s) -0.63 -2.31 -0.03; Rh(s) 0.70 -0.02 0.03; F(l) -0.54 2.37 1.93; F(l) 2.31 -2.54 1.86; F(l) -2.25 0.19 1.87"}, "run_times": ["a search for a fragment's layers with the learned potential PET-MAD (88 atoms): 1,709 s on 16 vCPUs (AMD EPYC).", "anneals by molecular dynamics, and relaxations with a learned potential, and not DFT (74 atoms): 104 s on one shared H100.", "relaxations with a learned potential, and not DFT, 2 runs (74 to 86 atoms): 1 s each on one shared H100.", "rev-vdW-DF2 relaxation of a slab in our DFT code, 9 runs (74 to 86 atoms): 43 to 196 s each on 16 vCPUs (AMD EPYC, Intel Xeon).", "rev-vdW-DF2 single point on a slab in our DFT code, with a search for lower electronic states, 4 runs (74 to 86 atoms): 21 to 682 s each on 16 vCPUs (AMD EPYC, Intel Xeon).", "a search for a fragment's poses with the learned potential PET-MAD (76 atoms): 473 s on 16 vCPUs (AMD EPYC).", "a search for a fragment's poses among spectators with the learned potential PET-MAD (86 atoms): 328 s on 16 vCPUs (AMD EPYC).", "r²SCAN+rVV10 single point on a slab in our DFT code, with a search for lower electronic states, 2 runs (74 to 86 atoms): 301 to 402 s each on 16 vCPUs (Intel Xeon).", "optB88-vdW single point on a slab in our DFT code, with a search for lower electronic states, 2 runs (74 to 86 atoms): 85 to 104 s each on 16 vCPUs (Intel Xeon).", "RPBE single point on a slab in our DFT code, with a search for lower electronic states, 2 runs (74 to 86 atoms): 47 to 83 s each on 16 vCPUs (AMD EPYC, Intel Xeon).", "rev-vdW-DF2 force constants of an adsorbate by finite differences in our DFT code, 2 runs (86 atoms): 782 to 808 s each on 16 vCPUs (Intel Xeon)."]}